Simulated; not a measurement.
{"property": "core-level binding energies and their shifts (XPS)", "surface": "Si(111), with one H on each top Si atom", "species": "F2 (fluorine), after a reaction on the surface. It is split into 2 × F (bonded to the surface's Si). Within the adsorbate 1 F–F bond opened. Within the slab 1 Si–Si and 1 Si–H bonds opened and 1 Si–H bond formed.", "structure_from": "r²SCAN+rVV10 in our DFT code relaxed it, after a search with a learned potential. That search was for the whole adsorbate and met this product on the way, so other products may lie lower, and the barrier to it wasn't calculated. In that functional it lies at -7.30 eV from the clean slab and the free adsorbate.", "series": ["Core levels of the products of the adsorption of the halogens on Si(111), with one H on each top Si atom, changing the halogen", "Core levels of the products of the adsorption of fluorinating gases on Si(111), with one H on each top Si atom, changing the gas", "Core levels of the products of the adsorption of F2 on H-ended Si, changing the face", "Core levels of the products of the adsorption of F2 on Si(111), changing how the surface is ended"], "slab": "The slab was cut from the bulk crystal, with 3 bilayers and an H-capped back. The lowest bilayer and its H are held. Here its cell has 54 Si, 18 H and 2 F in all, on 1.15 nm², which makes 0.87 of the added species per nm².", "definition": "A binding energy is the energy that takes one electron out of that atom's core shell, with the other electrons relaxed and the nuclei held, as in the main line of an X-ray photoelectron spectrum (XPS). It counts from the clean face's vacuum level, with the substrate's own lines held where they are on the clean face, as spectra are aligned in practice. A measured spectrum counts from the sample's Fermi level, and so lies several eV lower, so it's the distances between the lines here, the substrate's included, that compare with one. A shift is this line less the other, so that a positive one is a higher binding energy. Its initial-state part is the change in the depth of the shell's Kohn–Sham level without a hole, and its final-state part is the rest, which is negative where the hole is better screened. Satellites, multiplets and vibrations are left out.", "method": "Plane-wave PAW DFT in VASP 6.6.1, in r²SCAN, HSE06 and PBEsol, all on that one structure, with a cutoff of 450 eV, real-space projectors, Gaussian smearing of 0.05 eV, a shifted 2×2 mesh, and the Coulomb kernel cut off across the vacuum. The PAW files are Si_GW, H and F. Each energy is the difference of two self-consistent total energies, with and without the hole (ΔSCF). The hole is spherical and has no spin, and the rest of the core is frozen. The runs have no spin. The electron leaves the slab. Our own classical correction turns the thin slab, with a hole in every cell, into a thick solid with one hole. It treats the hole as a charge in a layered dielectric (after Komsa and Pasquarello, Phys. Rev. Lett. 110, 095505, 2013), whose permittivity is the slab's own answer to a field in r²SCAN. With a hole the bands' fillings are held, with few or no empty bands, so VASP's warnings of too few bands and of their order are expected. The energy is minimised until a step gains under 3 meV, or for at most 16 steps (twice, if those still gain over 30), in PBEsol from the ground state's orbitals, and then in each other functional from the last one's. That aims at the state which grows out of the ground state, though where the hole pulls an empty level down, electrons can drift into it. HSE06 took one point of that mesh, plus r²SCAN's change from there to the whole mesh. Charges are Bader's, from critic2, and count the hole's own. They're only a rough guide to a shift, since a hole makes its atom's basin swell, and the border between two atoms of one element moves easily. So a species' gain of Bader electrons overstates what the hole draws from the slab, most of all where its atom is bonded to the surface. A bond here is a distance within about 0.4 Å of the sum of two covalent radii.", "scale": "The calculation gives only differences, so each functional is made to match one measured line of each element, which no shift depends on: F 1s at 694.31 eV in HF gas (as given by Beach, 1985); Si 2p3/2 at 107.1 eV in SiH4 gas (our estimate from the 107.3 eV that Ozaki et al., 2016 give for Si 2p, which we take for the doublet's centre).", "known_errors": "Our lab check was on bare and ended faces of Si, Ge, diamond and SiC, small organic molecules on Si and Ge, and bare III–V faces. r²SCAN missed 31 measured shifts between two lines of one element in one sample by 0.12 eV on average, or 25% of their mean size (HSE06 by 0.12 eV and PBEsol by 0.14 eV), and by 0.6 at most, and had the right sign in 24 of the 25 of 0.2 eV or more. It missed 6 distances between lines of unlike elements by 0.17 eV on average, or 0.06% (HSE06 by 0.16 eV and PBEsol by 0.24 eV), and by 0.3 at most. In a change of those from one species or surface to another it missed by 0.23 eV, or 25% of the changes' mean size. That met our own marks. On the molecules by which we chose the PAW files, r²SCAN's shifts differed on average from those of all-electron PySCF, whose whole core relaxes, by 0.03 eV for F (3%; 8 molecules; 0.01 eV in the final-state part alone) and 0.18 eV for Si (7%; 6 molecules; 0.11 eV in the final-state part alone). In tests on a few insulators and semiconductors, a line moved by 0.03 eV on average and 0.16 at most with the holes twice as far apart, at the same coverage (21 holes, in PBEsol); by 0.03 eV on average and 0.10 at most with a thicker slab (9 holes, in PBEsol); by 0.01 eV on average and 0.08 at most with a finer k-mesh (15 holes, in PBEsol); by 0.03 eV on average and 0.13 at most with a cutoff of 600 eV and exact projectors (9 holes, in r²SCAN). No shift of a surface species from a free molecule was checked against measurements, and such a one also has the error of the face's vacuum level. The lines are for this coverage, and include the field of the species in the other cells. In three PBEsol tests outside metals, a quarter of the coverage moved a line by 0.14 to 0.37 eV, or 14 to 27% of the species' change to the vacuum level. A line also depends on its structure: bonds 0.02 Å shorter moved one molecule's Hf 4f by 0.22 eV.", "substrate": {"about": "Its own lines are of a hole on one atom near the clean slab's middle, which is only 4 Å under its outermost atoms, moved by their initial-state shifts to the mean of that element's atoms there.", "binding_energy_eV": {"Si 2p3/2": {"r²SCAN": 103.99, "HSE06": 104.06, "PBEsol": 104.13}}, "electronic_permittivity_in_the_slab's_middle_in_r²SCAN": 10.5, "change_of_the_vacuum_level_from_the_clean_face's_in_r²SCAN_eV": 0.33}, "lines": [{"line": "F 1s", "atom": "F1", "which_is": "F, bonded to Si of the surface", "atoms_like_it_with_itself": 2, "bond_lengths_ang": {"surface Si": [1.62]}, "height_over_the_clean_face's_outermost_heavy_atom_ang": 1.7, "binding_energy_eV": {"r²SCAN": 690.23, "HSE06": 690.12, "PBEsol": 690.19}, "shifts": [{"from": "free F2's F bonded to F", "eV": {"r²SCAN": -6.51, "HSE06": -6.62, "PBEsol": -6.66}, "initial-state_part_in_r²SCAN_eV": -3.4, "final-state_part_in_r²SCAN_eV": -3.11}], "in_r²SCAN": {"bader_charge_without_and_with_the_hole_e": [-0.85, -0.05], "species'_gain_of_bader_electrons_with_the_hole": 0.18, "range_of_the_like_atoms'_initial-state_shifts_from_this_one_eV": [0.0, 0.21], "correction_for_the_hole's_images_already_included_eV": 2.53}}, {"line": "Si 2p3/2", "atom": "Si2", "which_is": "surface Si bonded to 2 Si, and to 2 F of the species", "atoms_like_it_with_itself": 1, "bond_lengths_ang": {"Si": [2.36, 2.36], "species F": [1.61, 1.62]}, "height_over_the_clean_face's_outermost_heavy_atom_ang": 0.6, "binding_energy_eV": {"r²SCAN": 106.15, "HSE06": 106.22, "PBEsol": 106.06}, "shifts": [{"from": "the substrate's own line", "eV": {"r²SCAN": 2.16, "HSE06": 2.16, "PBEsol": 1.93}, "initial-state_part_in_r²SCAN_eV": 1.36, "final-state_part_in_r²SCAN_eV": 0.8}], "in_r²SCAN": {"bader_charge_without_and_with_the_hole_e": [1.54, 0.9], "correction_for_the_hole's_images_already_included_eV": 2.34}}, {"line": "Si 2p3/2", "atom": "Si3", "which_is": "surface Si bonded to H and 3 Si", "atoms_like_it_with_itself": 1, "bond_lengths_ang": {"H": [1.5], "Si": [2.31, 2.33, 2.33]}, "height_over_the_clean_face's_outermost_heavy_atom_ang": -0.9, "binding_energy_eV": {"r²SCAN": 104.06, "HSE06": 104.13, "PBEsol": 104.16}, "shifts": [{"from": "the substrate's own line", "eV": {"r²SCAN": 0.07, "HSE06": 0.07, "PBEsol": 0.04}, "initial-state_part_in_r²SCAN_eV": -0.13, "final-state_part_in_r²SCAN_eV": 0.2}], "in_r²SCAN": {"bader_charge_without_and_with_the_hole_e": [0.44, -0.84], "correction_for_the_hole's_images_already_included_eV": 2.24}}], "agreement_of_the_functionals": {"shifts_whose_sign_they_agree_on": 2, "shifts_whose_sign_they_disagree_on": 0, "other_shifts_within_0.1_eV_of_zero_in_one_or_more": 1, "their_mean_span": "0.14 eV, or 5% of the shifts' mean size"}, "clean_face's_top_atoms'_binding_energies_in_r²SCAN_eV": ["Si bonded to H and 3 Si, 0.0 Å deep: 104.18", "Si bonded to 4 Si, 0.8 Å deep: 104.00"], "structure": {"about": "In Å, with z along the outward normal. The atoms with lines are numbered, and the rest of the species and the slab's nearest atoms follow.", "cell_ang": [[11.531, 0.0, 0.0], [-5.766, 9.986, 0.0], [0.0, 0.0, 21.0]], "atoms": ["F1 0.00 0.00 0.00", "Si2 0.97 0.56 -1.17", "Si3 3.53 2.03 -2.65", "F 2.10 1.21 -0.22", "H 2.24 1.28 -2.54", "Si 3.52 2.03 -4.96", "Si 3.40 4.17 -1.74", "Si 5.32 0.85 -1.74", "Si 1.48 -1.40 -2.39", "Si -0.47 1.97 -2.39", "H -0.48 -2.62 -0.22", "H -2.50 0.90 -0.22", "Si -0.46 -2.54 -1.71", "Si -2.43 0.87 -1.71", "H 3.44 4.12 -0.25", "H 5.29 0.92 -0.25"]}, "run_times": ["the ground state of a slab in VASP, in PBEsol and then r²SCAN, with its answer to a field (74 atoms): 302 s on 16 vCPUs (Intel Xeon).", "the ground state of a slab in VASP, in PBEsol and then r²SCAN and then HSE06 (74 atoms): 292 s on 16 vCPUs (Intel Xeon).", "a core hole of a slab in VASP, in PBEsol and then r²SCAN, 3 runs (74 atoms): 177 to 267 s each on 16 vCPUs (AMD EPYC, Intel Xeon).", "a core hole of a slab in VASP, in PBEsol and then r²SCAN and then HSE06, 3 runs (74 atoms): 323 to 429 s each on 16 vCPUs (AMD EPYC)."]}